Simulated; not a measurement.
{"formula": "LiMg2RuH7", "space_group": "P6_3/mmc", "property": "relaxed structure and formation energy", "method": {"name": "r²SCAN", "program": "dft", "known_error": "On compounds other than oxides and halides in our tests, it missed measured formation enthalpies by 0.06 eV per atom and volumes by 1.6% on average. Its competing phases and elements may have used any of our builds. Put on one zero, their energies agreed within 0.13 meV per atom in nine of ten, but about one magnetic run in fifty ended in another state."}, "notes": ["The hull is built from a list of measured and predicted phases of these elements, in the same method. Most of those were relaxed by a learned potential and then loosely by DFT, which in a few left the potential's cell as it was.", "In our tests the cohesive energies of 22 transition metals missed by 0.4 eV per atom on average, and a compound carries its elements' errors in proportion.", "The formation energy leaves out zero-point energy, which matters with so much hydrogen.", "A label such as H1 counts that element's sites, in the structure's order.", "The formation energy is relative to bcc Li, hcp Mg, hcp Ru and H₂ molecules.", "Our list of phases has no other structure of this formula, so none was compared.", "The gap in r²SCAN is typically 20 to 30% too narrow, by our tests."], "caution": "Some of these results are doubtful; see the notes after them.", "values": {"formation_energy_eV_per_atom": -0.418, "energy_above_hull_meV_per_atom": 0, "cohesive_energy_eV_per_atom": 2.93, "band_gap_eV": 3.53, "gap_is_direct": true, "least_direct_gap_eV": 3.53, "density_g_per_cm3": 2.71, "volume_Å3_per_atom": 9.13, "magnetic_order": "none", "dimensions_of_bonding": 3, "is_polar": false, "nearest_neighbours_Å": {"Ru–H": 1.68, "Mg–H": 1.85, "Li–H": 2.12}, "neighbours": {"Li": "6 H at 2.12 Å [distorted LiH₆ trigonal prism]", "Mg": "10 H (1 at 1.85, 3 at 2.26 and 6 at 2.35 Å)", "Ru": "6 H at 1.68 Å [RuH₆ octahedron]", "H1": "2 Mg at 1.85 Å (180° apart)", "H2": "1 Ru at 1.68 Å, 1 Li at 2.12 Å and 3 Mg (1 at 2.26 and 2 at 2.35 Å)"}, "shortest_distances_of_other_pairs_Å": {"Li–Ru": 2.65, "Mg–Ru": 2.82, "Mg–Mg": 3.14, "Li–Mg": 3.27}, "lowest_mixture_of_other_formulas": [{"formula": "LiMg4Ru2H13", "space_group": "P6_3/mmc", "share_of_atoms": 0.909, "formation_energy_eV_per_atom": -0.411, "structure_is_by_analogy": true}, {"formula": "LiH", "space_group": "Fm-3m", "share_of_atoms": 0.091, "formation_energy_eV_per_atom": -0.468, "structure_is_from": "the Materials Project"}], "energy_above_that_mixture_meV_per_atom": -2}, "measured": ["Measured at an unlisted temperature: a = 4.700 Å and c = 10.667 Å (Huang et al., Journal of Alloys and Compounds 210, 243, 1994; COD 1540124). That crystal had deuterium in place of hydrogen. The relaxed volume is 1.6% smaller. In the measured cell, the relaxed fractional coordinates put every atom within 0.02 Å of its measured place.", "Measured: volume 9.28 Å³/atom (diffraction)."], "structure": {"cell": {"a": 4.676, "c": 10.605}, "sites": [["Li", "2b", 0, 0, 0.25], ["Mg", "4f", "1/3", "2/3", 0.0755], ["Ru", "2a", 0, 0, 0], ["H", "2c", "1/3", "2/3", 0.25], ["H", "12k", 0.1658, 0.3316, 0.5951]], "relaxed_in": "r²SCAN", "before_relaxation": {"source": "a measured one, of the deuterated compound, from the Crystallography Open Database", "space_group": "P6_3/mmc", "cell": {"a": 4.7, "c": 10.667}, "sites": [["Li", "2b", 0, 0, 0.25], ["Mg", "4f", "1/3", "2/3", 0.0764], ["Ru", "2a", 0, 0, 0], ["H", "2c", "1/3", "2/3", 0.25], ["H", "12k", 0.167, 0.334, 0.5945]]}}, "notes_on_the_results": {"notes": ["A learned potential took the relaxation's first steps, and DFT finished it. Its relaxation looked for no distortion of lower symmetry, except any that an order of spins or orbitals brings. A separate calculation of its harmonic phonons, in the same method, gave an imaginary mode. That may mean that the crystal would distort at 0 K. These values are for the structure as given.", "Through its 6 H, Li shares faces with 2 Ru, edges with 6 Mg, and corners with 6 Mg. Through its 10 H, Mg shares faces with 3 Mg and 3 Ru, edges with 3 Li, and corners with 3 Li and 7 Mg. Through its 6 H, Ru shares faces with 2 Li and 6 Mg.", "The relaxed crystal is itself among the listed phases, one from the Materials Project, and the Materials Project or the COD lists a sample in its space group.", "No moments survive from a start with parallel spins.", "The band gap is direct, at M."]}, "run_times": {"relaxation_and_ground_state": ["r²SCAN single point, 2 runs (22 atoms): 9 s (75 k-points, spin-polarised) and 9 s (256 k-points) on 4 vCPUs (AMD EPYC).", "r²SCAN relaxation (22 atoms, 75 k-points, 6 steps): 9 s on 4 vCPUs (AMD EPYC).", "r²SCAN single point with band energies (22 atoms, 75 k-points, bands at 45 k-points): 5 s on 16 vCPUs (AMD EPYC).", "r²SCAN single point with band energies (22 atoms, 75 k-points, bands at 17 k-points): 7 s on 4 vCPUs (AMD EPYC).", "Together these used 3.6 vCPU-minutes."]}}